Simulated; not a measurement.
{"formula": "Ru3Al2Si3", "space_group": "P-1", "property": "point defect", "of": {"defect": "Ru on Al's site", "site": ["Al", "2i", 0.048, 0.643, 0.2681]}, "method": {"name": "r²SCAN supercell at one k-point, searched from several starting structures in PBEsol, corrected for its size, and set against HSE06's band edges", "program": "VASP 6.6.1, with our DFT code for the band edges and the permittivity, and pydefect 0.10.1 for the correction"}, "notes": ["The remaining notes are on the crystal's structure and ground state.", "In an intermetallic compound, boride, carbide or silicide of a transition metal, the gap in r²SCAN can be too wide as well as too narrow."], "caution": "Some of these results are doubtful; see the notes after them.", "structure": {"cell": {"a": 4.756, "b": 6.635, "c": 7.817, "alpha": 102.7, "beta": 106.35, "gamma": 100.59}, "sites": [["Ru", "2i", 0.0399, 0.2886, 0.4217], ["Ru", "2i", 0.1372, 0.32, 0.0571], ["Ru", "2i", 0.3683, 0.0269, 0.2343], ["Al", "2i", 0.048, 0.643, 0.2681], ["Al", "2i", 0.4219, 0.6749, 0.0592], ["Si", "2i", 0.1891, 0.9771, 0.8884], ["Si", "2i", 0.2657, 0.0253, 0.5227], ["Si", "2i", 0.4589, 0.5848, 0.6484]], "relaxed_in": "r²SCAN", "starting_structure": "a guess, made by putting other elements into another crystal's structure, and relaxing or resizing it with learned potentials"}, "values": {"host_band_gap_eV": 0.6, "stable_charges": [0, -1, -2, -3], "transition_levels": [{"charges": "0/-1", "above_valence_band_eV": 0.15, "below_conduction_band_eV": 0.45}, {"charges": "-1/-2", "above_valence_band_eV": 0.17, "below_conduction_band_eV": 0.43}, {"charges": "-2/-3", "above_valence_band_eV": 0.54, "below_conduction_band_eV": 0.07}], "formation_energy_with_fermi_level_at_valence_band_top_eV": {"+1": 3.12, "0": 2.59, "-1": 2.74, "-2": 2.91, "-3": 3.44}, "formation_energy_with_fermi_level_in_mid_gap_eV": 2.31, "growth_for_these_energies": {"favours_the_defect": "most", "chemical_potentials_from_elements_at_0_K_eV": {"Ru": -0.94, "Al": -0.71}, "in_equilibrium_with": ["solid Ru₄AlSi₃ from our own calculations"]}, "opposite_growth": {"chemical_potentials_from_elements_at_0_K_eV": {"Ru": -1.56, "Al": -0.37}, "in_equilibrium_with": ["solid RuAl₂ from the Materials Project", "solid RuSi₂ from the Materials Project"], "adds_to_formation_energy_eV": 0.96}, "unpaired_electrons": {"0": 1, "-1": null, "-2": 1, "-3": null}, "capture_of_a_carrier": {"charge_before": -1, "captures": "electron", "zero_phonon_line_eV": 0.43, "relaxation_energy_eV": 0.27, "mean_phonon_energy_meV": 21, "huang_rhys_factor": null, "classical_barrier_to_nonradiative_capture_eV": 0.02, "emission_peak_if_radiative_eV": null, "emission_width_at_300_K_eV": null}}, "ground_state": {"method": "r²SCAN", "program": "our DFT code", "energy_above_hull_meV_per_atom": 0, "magnetic_order": "none"}, "notes_on_the_results": {"notes": ["Charges from +1 to −3 were calculated, in a supercell of 80 atoms whose images lie 10.5 Å apart. There, at one mean-value k-point, away from Γ, VASP relaxed 20 defect structures with PBEsol, and then, with r²SCAN, the best at each charge that the defect held. A relaxation stops, often at its first step in the second functional, once it is predicted to gain under 4 meV more in the first or 8 meV in the second, and that gain is counted. One that runs out of steps may have up to 50 meV left. The size correction (after Kumagai and Oba) uses a static permittivity of 35 to 43 by axis, from our DFT code's perturbation theory with r²SCAN. That functional gives this crystal a direct gap of only 0.19 eV, so the permittivity is a rough one, from a coarse k-mesh that avoids the points of high symmetry. Of two sites it is on the one that is lowest at a charge of −1, by 0.11 eV in PBEsol. Its other charges were started only there, and on another site its levels may differ.", "Aligned by the mean electrostatic potential, HSE06's valence-band top lies 0.27 eV below r²SCAN's, and its conduction-band bottom 0.13 eV above r²SCAN's, whose gap is 0.21 eV with the supercell's settings. Unless it is said below, a deep level stays put while those edges move, so its depth changes by that edge's shift.", "At a charge of −1, with two unpaired electrons and 43% of the atoms' spin on one Ru, it has 4 Si at 2.36 to 2.45 Å, 1 Al at 2.57 Å and 4 Ru at 2.77 to 2.89 Å, where Al had 5 Ru at 2.53 to 2.87 Å, 3 Si at 2.67 to 3.01 Å and 3 Al at 2.74 to 3.04 Å (of which 1 Ru is now 3.43 Å away, 2 Al are now 3.87 to 4.17 Å away and 1 Si is now 3.64 Å away), and lies 1.2 Å off the site. At a charge of −2, with one unpaired electron and 61% of the atoms' spin on one Ru, it has 3 Si at 2.43 to 2.81 Å, 3 Al at 2.60 to 2.86 Å and 5 Ru at 2.63 to 2.93 Å, where Al had 5 Ru at 2.53 to 2.87 Å, 3 Si at 2.67 to 3.01 Å and 3 Al at 2.74 to 3.04 Å (of which 1 Si is now 3.22 Å away), and lies 0.3 Å off the site. At a charge of 0, with one unpaired electron and 55% of the atoms' spin on two Ru, it has 4 Si at 2.34 to 2.44 Å, 1 Al at 2.58 Å and 4 Ru at 2.77 to 2.89 Å, where Al had 5 Ru at 2.53 to 2.87 Å, 3 Si at 2.67 to 3.01 Å and 3 Al at 2.74 to 3.04 Å (of which 1 Ru is now 3.47 Å away, 2 Al are now 3.93 to 4.23 Å away and 1 Si is now 3.69 Å away), and lies 1.3 Å off the site. At a charge of −3, it has 3 Si at 2.44 to 2.67 Å, 3 Al at 2.57 to 2.90 Å and 5 Ru at 2.63 to 2.96 Å, where Al had 5 Ru at 2.53 to 2.87 Å, 3 Si at 2.67 to 3.01 Å and 3 Al at 2.74 to 3.04 Å (of which 1 Si is now 3.22 Å away), and lies 0.4 Å off the site.", "At a charge of −1 the defect can capture an electron from the conduction-band bottom, which frees 0.43 eV. The atoms then move, by 15.0 amu^½ Å in mass-weighted distance, and give 0.27 eV to phonons, so the emission peaks at 0.16 eV. Of that relaxation, 0.09 eV is the correction for the cell's size, mostly for the ions' polarisation beyond it. The motion and its forces are only those within the cell. By the forces that set off that motion, the phonons' mean energy is 21 meV, and so the Huang–Rhys factor is 13. That makes the band 0.18 eV wide at half its height in the cold, and 0.29 eV at 300 K. The two states' parabolas cross 0.02 eV up, which is the classical barrier to capture without light. Any error in HSE06's gap passes into these energies. Stiff modes rule the phonons' mean energy, and far softer ones the atoms' motion, so that Huang–Rhys factor can't be trusted. This isn't the light of a transition within Ru's own d or f shells, which wasn't calculated. By these energies so much of what the capture frees goes to phonons that it would hardly give light, so its peak and width are only for information. In our tests in GaN, this method's emission peaks were 0.15 to 0.9 eV too low.", "Where Ru has a partly filled d or f shell, its levels are less sure, since r²SCAN misplaces such a shell. The spin isn't settled, since with no unpaired electrons the charge of −1 lies only about 0.01 eV higher than with two; and with two unpaired electrons the charge of −3 lies only about 0.10 eV higher than with none. That near the conduction-band bottom, and at so high a charge, (−2/−3) may not lie in the gap at all, given the error of the correction for the cell's size. Not every starting structure settled in the search for a distortion that traps a hole at a charge of −3, so a lower state at a charge of −2 may have been missed.", "At a charge of +1, where it isn't stable, the last carriers may be the band's own, which only so small a cell holds near the defect. The level (−2/−3) lies inside r²SCAN's own conduction band, and would leave the gap if it moved with that edge to HSE06's. The charge −1 is stable by only 0.01 eV, which is within this method's error, so it may not be stable at all. Each charge's spin was chosen at a k-point that splits degenerate levels, and in PBEsol unless another came close there, so a higher one may be the true one. Only the nearest neighbours are listed, so longer bonds may be left out."], "on_the_method": {"known_error": "This sort of defect wasn't checked systematically, but donors' levels deeper than 0.1 eV were 0.4 eV from measured ones on average, and anion vacancies' 0.6 eV; formation energies were 0.5 eV off for Schottky and Frenkel pairs, nearly all in halides, and a like calculation of neutral oxygen vacancies was 0.8 eV off."}}, "run_times": {"this_property": ["Our DFT code, r²SCAN single point (16 atoms, 45 k-points): 10 s on 4 vCPUs (AMD EPYC).", "Our DFT code, HSE06 single point with band energies, 2 runs (16 atoms, 72 k-points): 4.1 min (bands at 5 k-points) and 4.9 min (bands at 7 k-points) on 16 vCPUs (AMD EPYC).", "Our DFT code, r²SCAN single point with band energies (16 atoms, 96 k-points, bands at 4 k-points): 7 s on 16 vCPUs (AMD EPYC).", "Our DFT code, r²SCAN DFPT permittivity and Born charges with their ground state (16 atoms, 45 k-points): 2.4 min on 16 vCPUs (AMD EPYC).", "Our DFT code, r²SCAN DFPT Γ-point phonons with their ground state (16 atoms, 45 k-points): 44 s on 16 vCPUs (AMD EPYC).", "pydefect, finite-size charge corrections, 24 runs: 2 to 3 s each on 4 vCPUs (AMD EPYC), summing to 68 s.", "Its runs, timed or not, include those on the perfect crystal, and any on an element, but not those behind its hull of competing phases."]}}